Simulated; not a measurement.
{"formula": "C8H9N3O2", "space_group": "P-1", "property": "relaxed structure and formation energy", "method": {"name": "r²SCAN+rVV10", "program": "dft", "known_error": "On molecular and organic crystals with hydrogen in our tests, none with a Hubbard U, it put 14 formation energies 0.1 eV per atom below their measured enthalpies, and made volumes 5% too small, on average. Its competing phases and elements may have used any of our builds. Put on one zero, their energies agreed within 0.13 meV per atom in nine of ten, but about one magnetic run in fifty ended in another state."}, "notes": ["The hull is built from a list of measured and predicted phases of these elements, in the same method. Most of those were relaxed by a learned potential and then loosely by DFT, which in a few left the potential's cell as it was.", "The formation energy leaves out zero-point energy, which matters with so much hydrogen.", "The cohesive energy is relative to free atoms, and not to free molecules.", "An organic compound can lie far above the hull and still keep, since its bonds change only over high barriers.", "The groups are judged by their atoms' distances, and leave out bonds to metals.", "A label such as C1 counts that element's sites, in the structure's order.", "The formation energy is relative to graphite, H₂ molecules, O₂ molecules and N₂ molecules.", "Our list of phases has no other structure of this formula, so none was compared.", "In a crystal of molecules, the gap in r²SCAN+rVV10 was typically 35 to 45% narrower than by G₀W₀ in our tests."], "structure": {"cell": {"a": 3.763, "b": 8.818, "c": 12.5, "alpha": 70.06, "beta": 81.5, "gamma": 78.68}, "sites": [["C", "2i", 0.0115, 0.1913, 0.2082], ["C", "2i", 0.0389, 0.9143, 0.6835], ["C", "2i", 0.1439, 0.0152, 0.8164], ["C", "2i", 0.2323, 0.1362, 0.8531], ["C", "2i", 0.2364, 0.189, 0.6235], ["C", "2i", 0.3136, 0.2762, 0.7691], ["C", "2i", 0.3415, 0.3455, 0.4301], ["C", "2i", 0.4018, 0.3937, 0.9051], ["H", "2i", 0.0156, 0.9091, 0.6001], ["H", "2i", 0.0931, 0.31, 0.185], ["H", "2i", 0.1376, 0.4512, 0.4314], ["H", "2i", 0.1368, 0.3756, 0.9524], ["H", "2i", 0.2249, 0.1179, 0.9434], ["H", "2i", 0.3589, 0.3231, 0.3492], ["H", "2i", 0.3942, 0.7077, 0.0528], ["H", "2i", 0.3967, 0.6355, 0.5547], ["H", "2i", 0.4692, 0.5095, 0.9025], ["O", "2i", 0.2366, 0.199, 0.5153], ["O", "2i", 0.3947, 0.4062, 0.7884], ["N", "2i", 0.0533, 0.8691, 0.8735], ["N", "2i", 0.1388, 0.0479, 0.699], ["N", "2i", 0.3229, 0.3013, 0.6551]], "relaxed_in": "r²SCAN+rVV10", "before_relaxation": {"source": "a measured one from the Crystallography Open Database", "space_group": "P-1", "cell": {"a": 3.88, "b": 8.918, "c": 12.622, "alpha": 69.43, "beta": 83.09, "gamma": 79.19}, "sites": [["C", "2i", 0.0218, 0.1846, 0.2101], ["C", "2i", 0.0311, 0.9191, 0.6836], ["C", "2i", 0.1371, 0.0168, 0.816], ["C", "2i", 0.2278, 0.1363, 0.8524], ["C", "2i", 0.2346, 0.1905, 0.6245], ["C", "2i", 0.3118, 0.2735, 0.7702], ["C", "2i", 0.3399, 0.3458, 0.4318], ["C", "2i", 0.407, 0.3903, 0.9049], ["H", "2i", 0.0036, 0.9051, 0.6141], ["H", "2i", 0.0954, 0.2865, 0.194], ["H", "2i", 0.1643, 0.4401, 0.4324], ["H", "2i", 0.1755, 0.3743, 0.9438], ["H", "2i", 0.2301, 0.1217, 0.9306], ["H", "2i", 0.3592, 0.3346, 0.3567], ["H", "2i", 0.4172, 0.7022, 0.0578], ["H", "2i", 0.4319, 0.6395, 0.5508], ["H", "2i", 0.4695, 0.49, 0.9081], ["O", "2i", 0.2332, 0.2004, 0.5166], ["O", "2i", 0.3967, 0.4031, 0.7884], ["N", "2i", 0.0425, 0.8734, 0.8728], ["N", "2i", 0.1346, 0.0505, 0.6989], ["N", "2i", 0.3217, 0.3012, 0.6554]]}}, "values": {"formation_energy_eV_per_atom": -0.175, "energy_above_hull_meV_per_atom": 256, "cohesive_energy_eV_per_atom": 4.85, "band_gap_eV": 3.49, "gap_is_direct": false, "least_direct_gap_eV": 3.61, "density_g_per_cm3": 1.56, "volume_Å3_per_atom": 8.66, "magnetic_order": "none", "covalent_groups_of_non_metals_per_formula_unit": {"C8H9N3O2": 1}, "dimensions_of_bonding": 0, "is_polar": false, "nearest_neighbours_Å": {"C–H": 1.08, "C–N": 1.29, "C–O": 1.33}, "neighbours": {"C1 and C2": "1 H at 1.08 Å, 1 C at 1.37 Å and 1 N at 1.37 to 1.39 Å (C–C–N 104 to 112°)", "C3": "2 N at 1.33 and 1.40 Å and 1 C at 1.41 Å", "C4": "1 H at 1.08 Å and 2 C at 1.37 and 1.41 Å (C–C–C 117°)", "C5": "2 N at 1.29 and 1.36 Å and 1 O at 1.33 Å", "C6": "1 O at 1.35 Å, 1 N at 1.36 Å and 1 C at 1.37 Å", "C7 and C8": "3 H at 1.08 to 1.09 Å and 1 O at 1.43 to 1.45 Å", "H1, H2, H3, H4, H5, H6, H7, H8 and H9": "1 C at 1.08 to 1.09 Å", "O1 and O2": "2 C at 1.33 to 1.45 Å (116 to 117° apart)", "N1 and N3": "2 C at 1.29 to 1.37 Å (105 to 118° apart)", "N2": "3 C (1 at 1.36, 1 at 1.39 and 1 at 1.40 Å)"}, "lowest_mixture_of_other_formulas": [{"formula": "NH4CH2O2N", "space_group": "Ibam", "share_of_atoms": 0.5, "formation_energy_eV_per_atom": -0.731, "structure_is_from": "the Materials Project"}, {"formula": "C", "share_of_atoms": 0.318}, {"formula": "NH3", "space_group": "P2_13", "share_of_atoms": 0.182, "formation_energy_eV_per_atom": -0.365, "structure_is_from": "the Materials Project"}], "energy_above_that_mixture_meV_per_atom": 256}, "measured": ["Measured at 120 K: a = 3.880 Å, b = 8.918 Å, c = 12.622 Å, α = 69.43°, β = 83.09° and γ = 79.19° (Bueno et al., Acta Crystallographica C, 2003; COD 2013476). The relaxed volume is 5.0% smaller. In the measured cell, the relaxed fractional coordinates put every atom but H within 0.07 Å of its measured place, and every H within 0.20 Å. A measured place of H is often rough, above all where it was found with X-rays, which hardly see H and put it too near the atom that it is bonded to.", "Measured: volume 9.11 Å³/atom (120 K, diffraction)."], "notes_on_the_results": {"notes": ["DFT reaches this structure both by itself and after a learned potential has taken the relaxation's first steps. No distortion of lower symmetry was looked for, except any that an order of spins or orbitals brings, so the crystal may be unstable against one.", "The strongest bonds, judged by their lengths, form separate C₈H₉O₂N₃ groups, and the shortest contact between those is H–H at 2.21 Å. Between atoms other than H it is C–O at 3.03 Å.", "No moments survive from a start with parallel spins.", "The band gap is indirect, from the zone-boundary point k = (0.5, 0.5, 0.5) to the zone-boundary point k = (0, 0.5, 0). The least direct gap lies at the zone-boundary point k = (0, 0.5, 0). Here k is in the reciprocal axes of the conventional cell."]}, "run_times": {"relaxation_and_ground_state": ["The learned potential PET-MAD, first guess at the structure, which DFT may not use (44 atoms): 23 s on 4 vCPUs (Intel Xeon).", "r²SCAN+rVV10 single point, 2 runs (44 atoms, 30 k-points, spin-polarised): 11 to 12 s each on 16 vCPUs (AMD EPYC).", "r²SCAN+rVV10 relaxation, 5 runs (44 atoms): from 9 s (30 k-points, 2 steps) to 30 s (30 k-points, 15 steps) on 16 vCPUs (AMD EPYC), summing to 92 s.", "r²SCAN+rVV10 single point with band energies, 3 runs (44 atoms, 30 k-points): from 9 s (bands at 15 k-points) to 20 s (bands at 140 k-points) on 16 vCPUs (AMD EPYC), summing to 42 s.", "Together these used 43 vCPU-minutes."]}}